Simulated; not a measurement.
{"formula": "BaGd2CuO5", "space_group": "Pnma", "property": "orbital make-up of the electronic states", "method": {"name": "r²SCAN+U (U = 3 eV on Cu), with Löwdin's projections of the states", "program": "our DFT code", "known_error": "In our tests on eleven compounds of Cr to Ni, VASP's U, which acts on other orbitals than our DFT code's, gave the d states 1 to 9 points more of the valence edge, in one made the lowest empty state another band's, and moved the d states' centre up by up to 0.4 eV and the anion's p down by up to 0.6 in the five where those were compared, while another choice of orbitals often changes a share by 10 to 60% of itself."}, "notes": ["Our DFT code projects the states on free atoms' orbitals, made orthogonal by Löwdin's method, and our own script averages over energy, so counts and shares are approximate.", "A shell's centre is the mean energy of the middle 80% of its filled states, over all its element's atoms, and its marks are the means around their 10% and 90% points. Its count includes its share of the bonds, so a formally empty shell has one too.", "What a shell has below the lowest energy that is counted, as in the 2s bands of N, O and F, is left out, so its count can be short.", "r²SCAN puts Gd's filled 4f states about 3 eV too high, and its empty ones too low.", "Energies are from the valence-band top, and states are counted down to −12 eV, or −17 for Ba 5p. A shell may have gaps between its marks, so its centre is a mean and needn't be a level. Weight in a distant band can pull a mark far out, and the centre too.", "The U lowers the filled states of the shell that it acts on and raises the empty ones, so these figures depend on its size.", "The shares of the highest filled and the lowest empty state are means over any states that are degenerate with them. Those within 0.3 eV can differ, since a flatter band nearby can outweigh that state.", "The rest of the states lies in shells that aren't named, such as most elements' outer s, or in no orbital, as between the atoms. Most metals' empty p shells aren't projected on, so their neighbours' counts and shares take in part of that weight.", "The empty d shell of Ba is projected on for the shares, and not for the counts.", "The d shells of Ba and Gd are wide enough to take in part of the neighbours' states, so their weight in the filled states can be too high.", "These states are calculated without spin–orbit coupling, which would split Ba 5p and Gd 4f.", "The remaining notes are on the crystal's structure and ground state.", "In our tests on ten oxides and oxychlorides of divalent Cu, the gap in r²SCAN with a U missed measured ones by 0.4 eV on average, and was from 1.0 too narrow to 0.4 too wide.", "r²SCAN+U can choose the wrong magnetic order, or give one to a crystal that really has none."], "caution": "The crystal's structure or ground state is in some doubt; see the notes after the results.", "values": {"filled_shells": {"Ba 5p": {"electrons_per_atom": 5.9, "centre_eV": -11.19, "lower_mark_eV": -11.4, "upper_mark_eV": -10.4}, "Gd 5d": {"electrons_per_atom": 1.3, "centre_eV": -2.68, "lower_mark_eV": -4.6, "upper_mark_eV": -1.1}, "Gd 4f": {"electrons_per_atom": 7.1, "centre_eV": -2.41, "lower_mark_eV": -2.8, "upper_mark_eV": -1.7}, "Cu 3d": {"electrons_per_atom": 9.2, "centre_eV": -3.58, "lower_mark_eV": -5.1, "upper_mark_eV": -1.2}, "O 2p": {"electrons_per_atom": 5.0, "centre_eV": -1.99, "lower_mark_eV": -4.0, "upper_mark_eV": -0.5}}, "shares_within_0.3_eV_of_the_valence_band_top_percent": {"O 2p": 74, "Cu 3d": 15, "Gd 4f": 4, "Gd 5d": 2, "Ba 5d": 1, "the rest": 4}, "shares_within_0.3_eV_of_the_conduction_band_bottom_percent": {"Cu 3d": 59, "O 2p": 32, "Gd 5d": 3, "Gd 4f": 1, "the rest": 5}, "shares_of_the_highest_filled_state_percent": {"O 2p": 77, "Cu 3d": 13, "Gd 4f": 5, "Gd 5d": 2, "the rest": 3}, "shares_of_the_lowest_empty_state_percent": {"Cu 3d": 60, "O 2p": 30, "Gd 5d": 3, "Gd 4f": 1, "the rest": 6}}, "structure": {"cell": {"a": 12.294, "b": 5.725, "c": 7.236}, "sites": [["Ba", "4c", 0.0945, 0.25, 0.0692], ["Gd", "4c", 0.2117, 0.25, 0.6145], ["Gd", "4c", 0.426, 0.25, 0.8953], ["Cu", "4c", 0.34, 0.25, 0.2854], ["O", "4c", 0.401, 0.25, 0.5781], ["O", "8d", 0.0673, 0.5095, 0.6672], ["O", "8d", 0.2278, 0.0068, 0.3524]], "relaxed_in": "r²SCAN+U (U = 3 eV on Cu)", "starting_structure": "a calculated one from the Materials Project"}, "ground_state": {"method": "r²SCAN+U", "program": "our DFT code", "energy_above_hull_meV_per_atom": 0, "magnetic_order": "antiferromagnetic"}, "notes_on_the_results": {"notes": ["The highest energy at which Ba 5p holds most of the states is −10.87 eV, and the next band begins 5.20 eV above that.", "The remaining notes are on the crystal's structure and ground state.", "In rougher runs, whose k-points may differ, another magnetic order lies only 1.2 meV per Gd or Cu atom above the one that is given, and has a gap in r²SCAN+U that is about 0.5 eV narrower.", "The electrons with a U may settle in several states, and this is the lowest that a search found in this cell."]}, "run_times": {"this_property": ["Our DFT code, r²SCAN+U single point with density of states, 2 runs (36 atoms, 60 k-points, 400-point k-mesh for the density of states, spin-polarised): 19 to 24 min each on 16 vCPUs (Intel Xeon).", "Of these, the runs added for the analysis of the shells (methods run: r²SCAN+U) used 5.1 vCPU-hours.", "Of these, the runs added for the analysis of the band edges (methods run: r²SCAN+U) used 6.4 vCPU-hours.", "A calculation may also rest on runs that weren't added for it."]}}